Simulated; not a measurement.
{"formula": "PdO2", "space_group": "R-3m", "property": "refractive index and optical absorption", "method": {"name": "r²SCAN+rVV10 by independent particles, moved to HSE06's gap, without excitons, local fields, phonons or spin–orbit coupling", "program": "dft", "known_error": "In our tests on 54 crystals with direct gaps over 1.2 eV, it missed the refractive index measured below the gap by 3% on average, while Abbe numbers were about a quarter too high, and absorption near the edge was often only half the measured."}, "notes": ["Local fields would lower the index and the absorption most for light polarised perpendicular to its layers. In our tests on four layered semiconductors, that index less the one within the layers was 0.2 to 0.6 too high, so a large birefringence may be half the real one, and a small one many times too small or of the wrong sign.", "If this gap lies between the filled and the empty d levels of Pd, excitations within that shell can absorb light far below it.", "The onsets share the error of HSE06's gap. We have no test on such crystals, and in our tests on nine compounds of Pd, Pt or Ir without moments, none an oxide, fluoride or chloride, HSE06 missed the measured gap by 0.3 eV on average, either way.", "Coordinates of k are in the reciprocal axes of the conventional cell.", "The remaining notes are on the crystal's structure and ground state.", "In our tests on compounds of Rh, Ir, Pd, Pt or Au with oxygen or a halogen, the gap in r²SCAN+rVV10 was typically 30 to 50% narrower than HSE06's, which may itself be too wide."], "caution": "The crystal's structure or ground state is in some doubt; see the notes after the results.", "structure": {"cell": {"a": 3.036, "c": 14.631}, "sites": [["Pd", "3a", 0, 0, 0], ["O", "6c", 0, 0, 0.4002]], "relaxed_in": "r²SCAN+rVV10", "starting_structure": "a calculated one from the Alexandria database"}, "values": {"refractive_index_at_long_wavelengths": 2.69, "electronic_permittivity": 7.22, "refractive_index_at_589_nm": 2.91, "refractive_index_at_589_nm_by_polarisation": {"across c": 3.14, "along c": 2.39}, "birefringence_at_long_wavelengths": 0.649, "birefringence_at_589_nm": 0.754, "abbe_number": 9.3, "onset_of_direct_absorption_at_1_per_μm_eV": 3.14, "onset_above_band_gap_eV": 0.41, "onset_of_direct_absorption_at_10_per_μm_eV": 3.29, "direct_absorption_at_589_nm_per_μm": 0, "efficiency_of_an_ideal_solar_cell_0.5_μm_thick_by_direct_absorption_percent": 2.7}, "ground_state": {"method": "r²SCAN+rVV10", "program": "dft", "energy_above_hull_meV_per_atom": 68, "magnetic_order": "none"}, "notes_on_the_results": {"notes": ["Every transition is moved up by 1.32 eV, which makes the least direct gap 3.14 eV, as in HSE06. The band gap in HSE06 is 2.73 eV, and without phonons nothing is absorbed between the two.", "The transition across r²SCAN+rVV10's least direct gap, at a point near k = (0, 0.24, 1.06), is weak: its Kane energy 2|p|²/m is 0.24 eV, as a mean over polarisations (0.16 across c and 0.40 along c). The first transition at that point whose mean Kane energy is 1 eV or more lies 1.72 eV higher.", "The polarisations' onsets lie close together: their spread, from where one reaches 1 per μm to where all do, is 0.01 eV.", "Up to 10 eV, the mean ε₂, smoothed by 0.1 eV, has peaks of 14 at 4.1 eV, 15 at 4.8 eV, 7.5 at 7.5 eV and 2.9 at 9.5 eV.", "Sunlight (AM1.5G) offers 3.7 mA/cm² above the band gap of 2.73 eV, of which a film 500 nm thick on a mirror, with no reflection at its front, absorbs 1.2 by direct transitions. With only the radiative loss of a perfect absorber with that gap, a film's efficiency would be 2.7%. With so indirect a gap a real film also absorbs with a phonon's help, as silicon does, and could be far more efficient.", "The remaining notes are on the crystal's structure and ground state.", "The crystal lies 68 meV per atom above another structure of this formula, one built by analogy with a form of PtO₂, in space group Pnnm."]}, "run_times": {"this_property": ["HSE06 single point with band energies (3 atoms, 392 k-points, bands at 4 k-points): 7 s on 16 vCPUs (AMD EPYC).", "r²SCAN+rVV10 single point with independent-particle optics (3 atoms, 500 k-points, 30 bands, k·p interpolation between the k-points): 21 s on 4 vCPUs (Intel Xeon).", "r²SCAN+rVV10 single point with independent-particle optics (3 atoms, 500 k-points, 1 k-point for the optics, 11 empty bands): 7 s on 4 vCPUs (Intel Xeon).", "Together these used 3.7 vCPU-minutes."]}}